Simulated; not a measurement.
{"formula": "AgCrSnCl6", "space_group": "P312", "property": "relaxed structure and formation energy", "method": {"name": "r²SCAN+U+rVV10 (U = 1 eV on Cr)", "program": "dft", "known_error": "On oxides and halides with a U in our tests, it missed measured formation enthalpies by 0.03 eV per atom and volumes by 2% on average. Its competing phases and elements may have used any of our builds. Put on one zero, their energies agreed within 0.13 meV per atom in nine of ten, but about one magnetic run in fifty ended in another state."}, "notes": ["A learned potential took the relaxation's first steps, and DFT finished it. No distortion of lower symmetry was looked for, except any that an order of spins or orbitals brings, so the crystal may be unstable against one.", "The values with spin–orbit coupling rest on a further run, with no atom moved and the spins started along c. All the others leave it out.", "The hull is built from a list of measured and predicted phases of these elements, in the same method. Most of those were relaxed by a learned potential and then loosely by DFT, which in a few left the potential's cell as it was.", "The energies of the metals with a U, and of O₂, F₂ and Cl₂, each have a shift that is fitted to measured formation enthalpies.", "Through its 6 Cl, Ag shares edges with 3 Cr, and corners with 6 Sn. Through its 6 Cl, Cr shares edges with 3 Ag, and corners with 6 Sn. Through its 6 Cl, Sn shares corners with 6 Ag and 6 Cr.", "The formation energy is relative to fcc Ag, Cr's fitted energy, grey Sn and Cl₂'s fitted energy.", "Our list of phases has no other structure of this formula, so none was compared.", "Its gap is called direct or indirect in the zone of the magnetic cell, which is twice as large as the crystal's primitive cell and folds its bands.", "In our tests on five chlorides and bromides, the gap in r²SCAN with a U was up to 1.5 eV too narrow.", "r²SCAN+U+rVV10 can choose the wrong magnetic order, or give one to a crystal that really has none."], "structure": {"cell": {"a": 6.564, "c": 5.926}, "sites": [["Ag", "1a", 0, 0, 0], ["Cr", "1c", "1/3", "2/3", 0], ["Sn", "1f", "2/3", "1/3", 0.5], ["Cl", "6l", 0.0413, 0.3706, 0.2325]], "relaxed_in": "r²SCAN+U+rVV10 (U = 1 eV on Cr)", "before_relaxation": {"source": "a calculated one from the Alexandria database", "space_group": "P312", "cell": {"a": 6.656, "c": 6.009}, "sites": [["Ag", "1a", 0, 0, 0], ["Cr", "1c", "1/3", "2/3", 0], ["Sn", "1f", "2/3", "1/3", 0.5], ["Cl", "6l", 0.043, 0.3738, 0.229]]}}, "values": {"formation_energy_eV_per_atom": -1.088, "energy_above_hull_meV_per_atom": 65, "band_gap_eV": 1.12, "gap_is_direct": false, "least_direct_gap_eV": 1.34, "density_g_per_cm3": 3.69, "volume_Å3_per_atom": 24.57, "magnetic_order": "antiferromagnetic", "kind_of_order_is_decided_in_this_method": true, "net_moment_μB_per_formula_unit": 0.0, "formation_energy_with_spin_orbit_eV_per_atom": -1.083, "band_gap_with_spin_orbit_eV": 1.1, "dimensions_of_bonding": 3, "is_polar": false, "nearest_neighbours_Å": {"Cr–Cl": 2.37, "Ag–Cl": 2.69, "Sn–Cl": 2.83}, "neighbours": {"Ag": "6 Cl at 2.69 Å [AgCl₆ octahedron, angles 77 to 96°]", "Cr": "6 Cl at 2.37 Å [CrCl₆ octahedron]", "Sn": "6 Cl at 2.83 Å [SnCl₆ octahedron, angles 82 to 95°]", "Cl": "1 Cr at 2.37 Å, 1 Ag at 2.69 Å and 1 Sn at 2.83 Å"}, "shortest_distances_of_other_pairs_Å": {"Ag–Cr": 3.79}, "lowest_mixture_of_other_formulas": [{"formula": "CrCl3", "space_group": "R-3", "share_of_atoms": 0.444, "formation_energy_eV_per_atom": -1.428, "structure_is_from": "the Materials Project"}, {"formula": "SnCl2", "space_group": "Pnma", "share_of_atoms": 0.333, "formation_energy_eV_per_atom": -1.144, "structure_is_from": "the Materials Project"}, {"formula": "AgCl", "space_group": "Fm-3m", "share_of_atoms": 0.222, "formation_energy_eV_per_atom": -0.617, "structure_is_from": "the Materials Project"}], "energy_above_that_mixture_meV_per_atom": 65}, "notes_on_the_results": {"notes": ["Occupations of the d shells' natural orbitals, out of 1 for each spin, with U = 1 eV on Cr: Cr, majority 0.98 × 3, 0.38 × 2 and minority 0.25, 0.24, 0.08 × 3."]}, "run_times": {"relaxation_and_ground_state": ["The learned potential PET-OMat, first guess at the structure, which DFT may not use (9 atoms): 11 s on 4 vCPUs (AMD EPYC).", "r²SCAN+U+rVV10 single point, 5 runs: from 12 s (9 atoms, 36 k-points, light settings) to 27 s (9 atoms, 4×4×4 k-mesh, spin-polarised) on 4 vCPUs (Intel Xeon), summing to 89 s.", "r²SCAN+U+rVV10 single point, 5 runs (spin-polarised): from 10 s (9 atoms, 252 k-points) to 46 s (18 atoms, 144 k-points) on 16 vCPUs (Intel Xeon), summing to 96 s.", "r²SCAN+U+rVV10 relaxation (9 atoms, 4×4×4 k-mesh, spin-polarised, 7 steps): 13 s on 16 vCPUs (Intel Xeon).", "r²SCAN+U+rVV10 single point with band energies, 3 runs (18 atoms, spin-polarised): from 29 s (18 k-points, bands at 14 k-points) to 1.7 min (144 k-points, bands at 69 k-points) on 16 vCPUs (Intel Xeon), summing to 3.5 min.", "r²SCAN+U+rVV10+SOC single point with band energies (18 atoms, 18 k-points, bands at 14 k-points): 42 s on 16 vCPUs (Intel Xeon).", "Together these used 1.7 vCPU-hours."]}}